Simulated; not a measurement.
{"material": "amorphous Al₅₁Si₄₄La₅ oxynitride with 15% N", "family": "silicate, aluminate and oxynitride glasses", "design": {"Al": 51, "Mg": 0, "Sr": 0, "La": 5, "Y": 0, "Sc": 0, "Ta": 0, "Ti": 0, "nitrogen": 15}, "nominal_atomic_percent": {"Al": 19.61, "Si": 16.92, "La": 1.92, "O": 52.31, "N": 9.23}, "method": "A learned potential (a NEP fitted to r²SCAN) cooled 16 melts of about 401 atoms from 3685 K at 7 K/ps in LAMMPS. Anions were kept from pairing in the melts, and any percentage of N in the name is of the anions. The densities and neighbours are the potential's, at 300 K, over the 16 that stayed amorphous. The mean coordination counts the anions around a cation, which lie within 2.4 Å of Al, 3.2 Å of La and 2.1 Å of Si, or 0.1 Å more for nitrogen. The neighbours are counted in the same way. The rest are means over small cells, which the potential quenched faster. r²SCAN in the DFT code relaxed the atoms without spin, in a cell whose volume the potential had set, and HSE06 was run on the result. A gap lies between a cell's highest filled and lowest empty levels at Γ, so tail and defect states count. The formation energy is from the elements' crystals and O₂ and N₂ molecules, with no correction. The quench is many orders of magnitude faster than any real melt's, and the glass has no hydrogen or pores, so a deposited film may be denser or lighter. This composition may crystallise, unmix or lose nitrogen when it is really melted.", "check_against_measurements": {"summary": "This method's density was compared with 56 measurements on bulk silicate, aluminate and oxynitride glasses, of which 23 were new after the potential's last refit. It was 4% low on average and 11% low at worst, in the only glass with Ta, and a change between two glasses was off by 3.7% (root mean square). Only one glass had Ti, and every one with nitrogen also had Mg, Sr, Sc, Y or La. The number density is the same quantity over the known mean mass, so it has the same errors. No deposited film was compared, and nor was any gap, formation energy or coordination number.", "properties": {"density": {"bar": "met", "least_change_taken_as_resolved": "8%"}, "number density": {"bar": "met", "least_change_taken_as_resolved": "8%"}}}, "density_g_per_cm3": {"mean": 2.959, "standard_error": 0.012}, "atoms_per_nm3": {"mean": 79.641, "standard_error": 0.275}, "mean_coordination": {"mean": 4.323, "standard_error": 0.006}, "formation_energy_ev_per_atom": {"mean": -2.756, "standard_error": 0.009}, "r2scan_gap_ev": {"mean": 3.428, "standard_error": 0.189}, "hse06_gap_ev": {"mean": 4.718, "standard_error": 0.155}, "each_glass_density_g_per_cm3": [2.899, 2.942, 2.957, 3.005, 2.936, 3.013, 3.038, 2.953, 2.96, 2.958, 2.946, 2.851, 2.979, 2.991, 2.897, 3.01], "neighbours": {"Al": {"O": {"number": 3.67, "distance_angstrom": 1.818}, "N": {"number": 0.618, "distance_angstrom": 1.89}}, "La": {"O": {"number": 6.789, "distance_angstrom": 2.613}, "N": {"number": 0.667, "distance_angstrom": 2.776}}, "Si": {"O": {"number": 3.022, "distance_angstrom": 1.643}, "N": {"number": 0.986, "distance_angstrom": 1.718}}}, "small_cells": {"asked": 6, "relaxed": 6, "with_hse06": 6, "whose_relaxation_ended_early": 0, "with_crystalline_order": 0}, "run_times": ["a learned potential's quench at 7 K/ps in LAMMPS, 4 melts to a run, 4 runs (398 to 403 atoms): 4,702 to 5,490 s each on 4 vCPUs (AMD EPYC).", "a learned potential's quench of 6 small cells in LAMMPS (78 atoms): 332 s on 4 vCPUs (AMD EPYC).", "r²SCAN relaxation, 6 runs (78 to 83 atoms): 24 to 52 s each on 16 vCPUs (AMD EPYC).", "r²SCAN single point, 6 runs (78 to 83 atoms): 6 to 16 s each on 16 vCPUs (AMD EPYC, Intel Xeon).", "HSE06 single point, 6 runs (78 to 83 atoms): 12 to 20 s each on 16 vCPUs (AMD EPYC)."]}